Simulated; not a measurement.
{"formula": "Ca2HfSe4", "space_group": "Pbam", "property": "refractive index and optical absorption", "method": {"name": "r²SCAN+rVV10 by independent particles, moved to HSE06's gap, without excitons, local fields, phonons or spin–orbit coupling", "program": "dft", "known_error": "In our tests on 54 crystals with direct gaps over 1.2 eV, it missed the refractive index measured below the gap by 3% on average, while Abbe numbers were about a quarter too high, and absorption near the edge was often only half the measured."}, "notes": ["The onsets share the error of HSE06's gap. In our tests on 150 semiconductors to which it gave 1 to 4 eV, HSE06 missed the measured gap by 0.3 eV on average, and was up to about 1 eV too narrow in ionic ones.", "The remaining notes are on the crystal's structure and ground state.", "The gap in r²SCAN+rVV10 is typically 20 to 30% too narrow, by our tests."], "caution": "Some of these results are doubtful; see the notes after them.", "values": {"refractive_index_at_long_wavelengths": 2.6, "electronic_permittivity": 6.76, "refractive_index_at_589_nm": 2.94, "refractive_index_at_589_nm_by_polarisation": {"along a": 2.82, "along b": 2.79, "along c": 3.18}, "birefringence_at_long_wavelengths": 0.114, "birefringence_at_589_nm": 0.397, "abbe_number": null, "onset_of_direct_absorption_at_1_per_μm_eV": 2.18, "onset_above_band_gap_eV": 0.43, "onset_of_direct_absorption_at_10_per_μm_eV": 3.22, "direct_absorption_at_589_nm_per_μm": 0.24, "efficiency_of_an_ideal_solar_cell_0.5_μm_thick_by_direct_absorption_percent": 15.3}, "structure": {"cell": {"a": 7.296, "b": 12.196, "c": 4.007}, "sites": [["Ca", "4g", 0.0981, 0.3173, 0], ["Hf", "2b", 0, 0, 0.5], ["Se", "4g", 0.239, 0.0463, 0], ["Se", "4h", 0.1182, 0.7955, 0.5]], "relaxed_in": "r²SCAN+rVV10", "starting_structure": "a calculated one from the Alexandria database"}, "ground_state": {"method": "r²SCAN+rVV10", "program": "dft", "energy_above_hull_meV_per_atom": 53, "magnetic_order": "none"}, "notes_on_the_results": {"notes": ["Every transition is moved up by 0.46 eV, which makes the least direct gap 1.75 eV, as in HSE06. That is also its band gap.", "The transition across r²SCAN+rVV10's least direct gap, at Γ, is forbidden or nearly so: its Kane energy 2|p|²/m is under 0.01 eV. The first transition at that point whose mean Kane energy is 1 eV or more lies 1.11 eV higher.", "Direct absorption that is under 1 per μm, but can still matter in a thick piece, begins at the least direct gap of 1.75 eV.", "Some polarisation reaches 1 per μm at 2.16 eV, and at 2.96 eV all of them do, a spread of 0.81 eV. By axis, it is first reached at 2.27 eV along a, 2.96 eV along b and 2.16 eV along c.", "Up to 9 eV, the mean ε₂, smoothed by 0.1 eV, has peaks of 1.8 at 2.6 eV, 9.3 at 3.7 eV and 8.7 at 6.8 eV.", "Light of 589 nm lies above the direct gap, so the index there is the real part of a complex one, which we haven't tested and which can change fast with the wavelength. The mean index rises by 0.1556 from 656 to 486 nm, for an Abbe number of 12.5, which doesn't count, since the crystal absorbs at or near those wavelengths.", "Sunlight (AM1.5G) offers 21.0 mA/cm² above the band gap of 1.75 eV, of which a film 500 nm thick on a mirror, with no reflection at its front, absorbs 11.6. With only the radiative loss of a perfect absorber with that gap, a film's efficiency would be 15.3%.", "Spin–orbit coupling, which is left out, narrows the least direct gap by 0.08 eV, and may move the onsets by as much."]}, "run_times": {"this_property": ["HSE06 single point (14 atoms, 48 k-points): 34 s on 16 vCPUs (AMD EPYC).", "r²SCAN+rVV10 single point with independent-particle optics (14 atoms, 48 k-points, 24-point k-mesh for the optics, 205 bands, k·p interpolation between the k-points): 2.2 min on 4 vCPUs (AMD EPYC).", "r²SCAN+rVV10 single point with independent-particle optics (14 atoms, 48 k-points, 1 k-point for the optics, 52 empty bands): 51 s on 4 vCPUs (AMD EPYC).", "Together these used 21 vCPU-minutes."]}}